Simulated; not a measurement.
{"formula": "Rh2Pt9Ag", "space_group": "P4/mmm", "property": "altermagnetism and spin splitting", "method": {"name": "r²SCAN", "program": "dft", "known_error": "Its classing of a given order agreed with a second analysis for all 137 antiferromagnets in our tests, so it is as sure as the calculated order and structure."}, "notes": ["In the calculated order, spins are opposed in all of the Rh–Rh pairs at 3.85 Å and in none at 3.93 Å. The real crystal's pattern can be another.", "The values leave out spin–orbit coupling.", "The remaining notes are on the crystal's structure and ground state.", "The magnetic orders were compared without spin–orbit coupling, which is strong on Rh, and can change which is lowest.", "r²SCAN can give a metal moments that are too large, or that the real one lacks, and can choose the wrong order."], "structure": {"cell": {"a": 3.928, "c": 11.799}, "sites": [["Rh", "2g", 0, 0, 0.3369], ["Pt", "1c", 0.5, 0.5, 0], ["Pt", "2e", 0, 0.5, 0.5], ["Pt", "2h", 0.5, 0.5, 0.3345], ["Pt", "4i", 0, 0.5, 0.1712], ["Ag", "1a", 0, 0, 0]], "relaxed_in": "r²SCAN", "starting_structure": "a calculated one from the Alexandria database"}, "values": {"is_altermagnet": false, "largest_spin_moment_within_a_sphere_μB": 0.82}, "ground_state": {"method": "r²SCAN", "program": "dft", "energy_above_hull_meV_per_atom": 25, "magnetic_order": "antiferromagnetic"}, "notes_on_the_results": {"notes": ["It isn't an altermagnet, since a translation takes one spin's atoms to the other's, which makes the two spins' bands the same at every k-point. None of the orders that were searched is one.", "The remaining notes are on the crystal's structure and ground state.", "Spin–orbit coupling takes the ground state's largest spin moment from 0.76 to 0.49 μB."]}}